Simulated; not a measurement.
{"series": "on bare Ti(0001): WL₆ dissociates at its bond to L", "what_changes": "the ligand L", "about": "These values are gathered from the members' own records, and the series may have further members that aren't given here. A pair of members is compared in the methods that have both. The methods disagree on it if two put it in opposite orders, each by more than any stated margin, and it's otherwise too close to tell if one is within that margin. Signs are counted likewise. A percentage is null where the mean size is within the margin. Agreement between methods doesn't show that they're right.", "quantities": [{"quantity": "the adsorption energy, in eV", "methods_and_checks": ["Plane-wave PAW DFT on slabs in the DFT code, with no zero-point terms. A learned potential proposed the structures, r²SCAN+rVV10 converged them, and any other method is a single point on those. This sort of step missed our check against measurements. Against 10 barriers from the gas to the dissociation of H₂, CH₄ and NH₃ on elemental metals, derived from experiments, r²SCAN+rVV10 was off by 0.34 eV on average (55% of their mean size), and too low in 9. Of 24 differences over 0.3 eV between those cases, r²SCAN+rVV10 had the right sign in 24, and was off by 0.26 eV (35%) on average. Most of the references are for a rigid face, where ours relaxes. That of H₂ on Ru is on the way in from the gas, where ours is a later saddle. No precursor was checked. The methods' agreement is therefore also counted without them."], "members": [{"member": "CO", "r²SCAN+rVV10": -11.41, "rev-vdW-DF2": -11.38, "RPBE": -7.56}, {"member": "F", "r²SCAN+rVV10": -2.56, "rev-vdW-DF2": -2.41, "RPBE": -1.46}], "agreement": {"margin": 0.03, "rev-vdW-DF2 against r²SCAN+rVV10": {"on_each_member's_sign": {"agree": 2, "disagree": 0}, "on_each_pair's_order": {"agree": 1, "disagree": 0}, "mean_difference": 0.09, "mean_absolute_difference_as_percent_of_the_mean_size": 1.3, "mean_absolute_difference_in_changes_between_members_as_percent_of_their_mean_size": 1.4}, "RPBE against r²SCAN+rVV10": {"on_each_member's_sign": {"agree": 2, "disagree": 0}, "on_each_pair's_order": {"agree": 1, "disagree": 0}, "mean_difference": 2.48, "mean_absolute_difference_as_percent_of_the_mean_size": 35.4, "mean_absolute_difference_in_changes_between_members_as_percent_of_their_mean_size": 31.1}}}]}